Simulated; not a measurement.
{"formula": "NdGaO3", "space_group": "Pnma", "property": "relaxed structure and ground state", "method": {"name": "PBE", "program": "our DFT code", "in_general": "The crystal is relaxed with density functional theory in our DFT code, a plane-wave PAW code, using PBE, a GGA functional, with spin. DFT starts from a learned potential's guess (PET-MAD or PET-OMat) where that lies near the starting structure, and from the starting structure too where the guess goes far. A few collinear magnetic orders are tried wherever a moment survives, and the relaxation keeps the starting symmetry unless such an order lowers it. All this is at 0 K, for perfectly ordered crystals, without zero-point energy, spin–orbit coupling, a Hubbard U or long-range dispersion forces.", "caveats": ["Holding 4f in the core can leave false steps in formation energy against La and Lu, which keep it in the valence. We haven't measured them in PBE. A frozen 4f shell overstates the lanthanides' contraction. In our r²SCAN tests against measured cells, insulators' volumes were typically 2% too large with Pr or Nd and 1 to 2% too small with Dy to Tm, against 0.5% too large with Y, La or Lu.", "Our PAW files hold the 4f electrons of Nd in the core, as those of a trivalent ion, so its 4f moments and levels are left out unless a method treats that shell by name."]}, "notes": ["Nd is calculated as trivalent, with its 4f electrons held in the core, so their moment and levels are left out. Its PAW file is pslibrary's, regenerated by Quantum ESPRESSO 7.5's atomic code with an added f projector that was set by agreement with VASP.", "Holding 4f in the core can leave false steps in formation energy against La and Lu, which keep it in the valence. We haven't measured them in PBE. A frozen 4f shell overstates the lanthanides' contraction. In our r²SCAN tests against measured cells, insulators' volumes were typically 2% too large with Pr or Nd and 1 to 2% too small with Dy to Tm, against 0.5% too large with Y, La or Lu."], "structure": {"cell": {"a": 5.619, "b": 7.802, "c": 5.47}, "sites": [["Nd", "4c", 0.0524, 0.25, 0.4868], ["Ga", "4a", 0, 0, 0], ["O", "4c", 0.4776, 0.25, 0.5868], ["O", "8d", 0.2067, 0.5464, 0.7082]], "relaxed_in": "PBE", "starting_structure": "a measured one from the Crystallography Open Database", "before_relaxation": {"space_group": "Pnma", "cell": {"a": 5.495, "b": 7.687, "c": 5.418}, "sites": [["Nd", "4c", 0.0427, 0.25, 0.4909], ["Ga", "4a", 0, 0, 0], ["O", "4c", 0.4819, 0.25, 0.5803], ["O", "8d", 0.2092, 0.5426, 0.7098]]}}, "values": {"volume_Å3_per_atom": 11.99, "density_g_per_cm3": 7.26, "formation_energy_eV_per_atom": -2.598, "band_gap_eV": 3.44, "least_direct_gap_eV": 3.55, "magnetic_order_without_4f_moments": "none"}, "measured": ["Measured at an unlisted temperature: a = 5.495 Å, b = 7.687 Å and c = 5.418 Å (Vasylechko et al., Journal of Alloys and Compounds 297, 46, 2000; COD 1522094). The relaxed volume is 4.8% larger. In the measured cell, the relaxed fractional coordinates put every atom within 0.06 Å of its measured place."], "notes_on_the_results": {"notes": ["Relaxed NdGaO₃: space group Pnma, 20 atoms in the primitive cell, 11.99 Å³ per atom, 7.26 g/cm³", "Neighbours: Nd has 8 O at 2.37 to 2.75 Å [1 more O at 3.17 Å]. Ga has 6 O (4 at 2.01 and 2 at 2.04 Å) [GaO₆ octahedron]. O1 has 2 Ga at 2.01 Å (152° apart) and 2 Nd at 2.37 and 2.45 Å. O2 has 2 Ga at 2.01 and 2.04 Å (152° apart) and 3 Nd (1 at 2.40, 1 at 2.58 and 1 at 2.75 Å). The shortest Nd–Ga distance is 3.18 Å, Nd–Nd 3.82 Å and Ga–Ga 3.90 Å.", "Formation energy: −2.598 eV per atom, from double hcp Nd (space group P6_3/mmc), α-Ga (space group Cmce) and O₂ molecules.", "Magnetism: no moments survive from a start with parallel spins. Nd's 4f moment is left out, since its 4f electrons are held in the core.", "Band gap (PBE): 3.44 eV, indirect, from the zone-boundary point k = (0.5, 0, 0.5) to Γ. The least direct gap is 3.55 eV, at Γ. Here k is in the reciprocal axes of the conventional cell."]}, "run_times": {"this_calculation": ["The learned potential PET-OMat, first guess at the structure, which DFT may not use (20 atoms): 8 s on 4 vCPUs (AMD EPYC).", "Our DFT code, PBE single point, 2 runs (20 atoms): 22 s (180 k-points) and 23 s (36 k-points, spin-polarised) on 4 vCPUs.", "Our DFT code, PBE relaxation (20 atoms, 36 k-points, 7 steps): 31 s on 4 vCPUs (AMD EPYC).", "Our DFT code, PBE single point with band energies, 2 runs (20 atoms, 36 k-points): 12 s (bands at 8 k-points) and 13 s (bands at 71 k-points) on 4 vCPUs.", "Together these used 7.3 vCPU-minutes."]}}